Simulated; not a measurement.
{"formula": "SrYAl3O7", "space_group": "Cmm2", "property": "piezoelectric response", "method": {"name": "r²SCAN, from the Berry phases and stresses of strained cells, the Born charges and the vibrations at Γ, at 0 K", "program": "dft", "known_error": "In our tests of r²SCAN on three crystals like wurtzite, d₃₃ was 2 to 20% from the measured one, and a soft crystal's coefficients, or those whose electrons' and atoms' parts largely cancel, can be much further off."}, "notes": ["The coefficients are the independent ones of one domain, in Voigt's notation, with x along a and y in the plane of a and b. e is for a held strain, and d for a free crystal. Both change sign in the inverted crystal.", "The remaining notes are on the crystal's structure and ground state.", "The gap in r²SCAN is typically 20 to 30% too narrow, by our tests."], "caution": "Some of these results are doubtful; see the notes after them.", "values": {"largest_longitudinal_e_C_per_m2": 0.71, "largest_longitudinal_d_pC_per_N": 8.4, "largest_shear_d_pC_per_N": 20.1, "size_of_hydrostatic_d_pC_per_N": 2.3, "largest_longitudinal_g_mV_m_per_N": 84.6, "largest_thickness_coupling_k2_percent": 3.3, "largest_shear_thickness_coupling_k2_percent": 11.8, "largest_clamped_film_e31f_C_per_m2": 0.85, "largest_harvesting_figure_GPa": 7.1, "e_C_per_m2": {"e15": -0.48, "e24": 0.69, "e31": 0.15, "e32": 0.27, "e33": 0.34}, "d_pC_per_N": {"d15": -8.7, "d24": 20.1, "d31": -0.1, "d32": 0.9, "d33": 1.4}, "elastic_constants_GPa": {"C11": 257, "C12": 68.7, "C13": 76.1, "C22": 208, "C23": 60.1, "C33": 204, "C44": 34.5, "C55": 54.8, "C66": 62.1}}, "structure": {"cell": {"a": 10.906, "b": 11.109, "c": 5.118}, "sites": [["Sr", "4e", 0, 0.1611, 0], ["Y", "4d", 0.3405, 0, 0.0268], ["Al", "4c", 0.25, 0.25, 0.4998], ["Al", "4d", 0.1498, 0, 0.47], ["Al", "4e", 0, 0.3601, 0.5496], ["O", "2a", 0, 0, 0.3583], ["O", "2b", 0, 0.5, 0.7127], ["O", "4d", 0.1628, 0, 0.8054], ["O", "4e", 0, 0.3746, 0.2106], ["O", "8f", 0.1257, 0.2897, 0.6952], ["O", "8f", 0.2203, 0.122, 0.3034]], "relaxed_in": "r²SCAN", "starting_structure": "a calculated one from the Materials Project"}, "ground_state": {"method": "r²SCAN", "program": "dft", "energy_above_hull_meV_per_atom": 18, "magnetic_order": "none"}, "notes_on_the_results": {"notes": ["The longitudinal e is largest in size along (x, y, z) = (0.00, 0.76, 0.65), at +0.71 C/m². Of that, +0.03 comes from the electrons with the atoms held, and +0.68 from the atoms' shifts, to which the vibration at 122 cm⁻¹ (44% O, 31% Y, 14% Al and 11% Sr, by kinetic energy) gives +0.61.", "A plate's most nearly longitudinal thickness vibration has a coupling k² of up to 3.3%, with the plate's normal along (x, y, z) = (0.00, 0.71, 0.70). Along it, the static permittivity with the cell held is 9.9, and the stiffness against stretching is 168 GPa. A shear thickness vibration's k² is up to 11.8%, with the normal along b. Its motion is along (x, y, z) = (0.00, 0.00, 1.00), with an e of 0.69 C/m² in size and a stiffness at zero field of 34.5 GPa. The static permittivity along that normal is 11.7.", "In a film that its substrate holds in the plane, the transverse coefficient e₃₁,f, which is the charge on its faces for a stretch in the plane, is up to 0.85 C/m² in size, with the film's normal along (x, y, z) = (0.14, 0.89, 0.43). With that normal, e₃₁,f is −0.85 C/m² for a stretch along (x, y, z) = (0.19, −0.45, 0.87), against −0.18 for one across that. Of the −0.85, −0.02 comes from the electrons with the atoms held, and −0.83 from the atoms' shifts, to which the vibration at 122 cm⁻¹ (44% O, 31% Y, 14% Al and 11% Sr, by kinetic energy) gives −1.07. The harvesting figure e₃₁,f²/ε is up to 7.1 GPa, with the normal along (x, y, z) = (0.00, 0.87, 0.48), where e₃₁,f is 0.84 C/m² in size and the film's relative permittivity is 11.4.", "In size, the largest longitudinal d is 8.4 pC/N, along (x, y, z) = (0.00, 0.80, 0.60). The largest voltage coefficient g of a plate with electrodes on its faces, which is d over the free crystal's permittivity, both along its normal, is 84.6 mV m/N, along (x, y, z) = (0.00, 0.74, 0.67). The largest shear coefficient of any cut is 20.1 pC/N in size, with the field along b, and the shear in a plane that contains the field. The hydrostatic coefficient, which is the polarisation that an equal pressure on all sides gives, is 2.3 pC/N in size. For a field along the polar axis, in whichever sense gives the larger result, the least of the three principal strain coefficients is −0.1 pC/N. That is no further from zero than its error of 0.8 pC/N, so its sign isn't settled."]}, "run_times": {"this_property": ["r²SCAN DFPT Γ-point phonons, permittivity and Born charges with their ground state (24 atoms, 32 k-points, further k-points of its own for the field's response): 40 s on 16 vCPUs (AMD EPYC).", "r²SCAN single point with Berry-phase polarisation (24 atoms, 80 k-points): 23 s on 4 vCPUs (AMD EPYC).", "r²SCAN single point with Berry-phase polarisation, 6 runs (24 atoms, 80 k-points): 10 to 12 s each on 16 vCPUs (AMD EPYC), summing to 66 s.", "Together these used 30 vCPU-minutes."]}}